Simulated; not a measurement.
{"formula": "LaAgPb", "space_group": "P6_3mc", "property": "plasma frequency and Fermi velocity", "method": {"name": "r²SCAN", "program": "The DFT code and BoltzTraP2 26.3.1", "known_error": "In our tests on 28 metals, its plasma frequencies missed the measured ones by 13% in the median and were mostly too high, most of all in the magnets Fe and FeSn, at 1.7 and 2.6 times the measured."}, "notes": ["BoltzTraP2 interpolated the bands from 675 irreducible k-points. The sums over the Fermi surface are at 300 K, without spin–orbit coupling. The plasma frequency is Drude's, unscreened. All electrons are taken to have one mean free path λ, which isn't calculated. Correlations that make electrons heavier are left out."], "caution": "Some of these results are doubtful; see the notes after them.", "values": {"plasma_frequency_eV": 0.96, "rms_fermi_velocity_1e5_m_per_s": 3.52, "resistivity_times_mean_free_path_1e-16_ohm_m2": 247, "lowest_plasma_frequency_eV": 0.62, "highest_plasma_frequency_eV": 1.09, "resistivity_times_mean_free_path_along_best_axis_1e-16_ohm_m2": 208, "resistivity_times_mean_free_path_along_worst_axis_1e-16_ohm_m2": 393}, "structure": {"cell": {"a": 4.905, "c": 7.951}, "sites": [["La", "2a", 0, 0, 0], ["Ag", "2b", "1/3", "2/3", 0.1978], ["Pb", "2b", "1/3", "2/3", 0.7832]], "relaxed_in": "r²SCAN", "starting_structure": "a calculated one from the Materials Project"}, "ground_state": {"method": "r²SCAN", "program": "dft", "energy_above_hull_meV_per_atom": 0, "magnetic_order": "none"}, "notes_on_the_results": {"notes": ["The plasma frequency is 1.09 eV in the ab plane and 0.62 along c, with a root mean square of 0.96. On their own k-mesh, these sums have 0.079 states per eV and atom at the Fermi level.", "The resistivity times λ is 208 × 10⁻¹⁶ Ω m² in the ab plane and 393 along c, with a harmonic mean of 247.", "In this method it has few carriers, whose number rests on a slight overlap of the bands, so these figures are only rough.", "The remaining notes are on the crystal's structure and ground state.", "Learned potentials relaxed some other structures of this formula and put them higher, and DFT didn't calculate them, so one may still be lower.", "Spin–orbit coupling takes the ground state's density of states at the Fermi level from 0.07 to 0.10 per eV per atom."]}, "run_times": {"this_property": ["r²SCAN single point with band energies, 2 runs (6 atoms, 320 k-points): 17 s (bands at 56 k-points) and 26 s (bands at 120 k-points) on 4 vCPUs (AMD EPYC).", "r²SCAN single point with band energies, 5 runs (6 atoms, 320 k-points): from 10 s (bands at 320 k-points) to 25 s (bands at 675 k-points) on 16 vCPUs (AMD EPYC), summing to 75 s.", "BoltzTraP2, band interpolation and Boltzmann transport, 4 runs (6 atoms, 4 bands): from 3 s (56 irreducible k-points) to 7 s (675 irreducible k-points) on 4 vCPUs (AMD EPYC), summing to 18 s.", "Together these used 24 vCPU-minutes."]}}